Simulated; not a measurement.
{"formula": "K3Np2ZrS6", "space_group": "C2/m", "property": "Mössbauer parameters", "of": {"nucleus": "237Np"}, "method": {"name": "r²SCAN+rVV10", "program": "dft", "known_error": "In our tests its isomer shifts missed 6 measured ones by 6 mm/s on average, of a range of 92."}, "notes": ["The parameters are for atoms at rest. They are calculated with harder PAW data than usual. Velocities are for the γ ray of 59.54 keV. The coupling is eQVzz, for the ground level's tabulated quadrupole moment Q of +3886 mb (Stone, IAEA, INDC(NDS)-0833, 2021).", "The isomer shift is against NpAl₂, from the density at the nucleus by a straight line that is fitted to the measured shifts of 6 sites. So few sites, of which only one is in a metal, make the known error itself unsure. The one of Np(VI) was missed by 16 mm/s when it was left out of the fit. We haven't compared this nucleus's calculated couplings with measured ones.", "Spin–orbit coupling is left out, which can move the gradients at and beside Np. In our tests it moved some heavy elements' by next to nothing, and Bi's in Bi₂Se₃ by over half.", "The gradients are those of the magnetic state, whose order, uneven filling of the orbitals or slight distortion can give a site a gradient or an asymmetry that the structure's symmetry forbids.", "The remaining notes are on the crystal's structure and ground state.", "A partly filled 5f shell has several states in r²SCAN, and a calculation can end in one that is up to 0.1 eV per atom above the lowest, with another gap and another ranking of the magnetic orders. In our tests, r²SCAN's volumes for metals with moments on uranium, plutonium or americium ran from 6% too small to 15% too large.", "The ground state's moments on neptunium are the spins alone, without the orbital moments that spin–orbit coupling brings. The real moments on neptunium, and their order, may be quite different, and in many such metals they vanish.", "DFT can miss strong correlation in the 5f bands of neptunium, so the real states at the Fermi level may be quite different.", "r²SCAN+rVV10 can give a metal moments that are too large, or that the real one lacks, and can choose the wrong order."], "caution": "The crystal's structure or ground state is in some doubt; see the notes after the results.", "values": {"sites": {"Np": {"isomer_shift_mm_per_s": 21, "quadrupole_coupling_mm_per_s": null}}}, "structure": {"cell": {"a": 6.97, "b": 11.973, "c": 7.646, "beta": 107.29}, "sites": [["K", "2a", 0, 0, 0], ["K", "4g", 0, 0.331, 0], ["Np", "4h", 0, 0.1697, 0.5], ["Zr", "2d", 0, 0.5, 0.5], ["S", "4i", 0.255, 0, 0.7042], ["S", "8j", 0.2291, 0.342, 0.707]], "relaxed_in": "r²SCAN+rVV10", "starting_structure": "a calculated one from the Alexandria database"}, "ground_state": {"method": "r²SCAN+rVV10", "program": "dft", "energy_above_hull_meV_per_atom": 23, "magnetic_order": "antiferromagnetic", "kind_of_order_is_decided_in_this_method": false}, "notes_on_the_results": {"notes": ["At Np the calculation gives a quadrupole coupling eQVzz of +20.13 mm/s, from Vzz = +10.3 at 61° to its shortest bond (to S) and η = 0.59, with Vzz in 10²¹ V/m².", "No quadrupole coupling is given as a value, since the f shell may be partly filled, and this calculation can't be relied on for which of its orbitals are filled.", "No hyperfine field is given, since at Np it usually comes mostly from the 5f electrons' orbital moment, which needs spin–orbit coupling.", "The remaining notes are on the crystal's structure and ground state.", "The magnetic order is undecided, since the lowest states are too close to rank with confidence."]}, "run_times": {"this_property": ["r²SCAN+rVV10 single point with electric field gradients (24 atoms, 324 k-points, spin-polarised, 800 eV cutoff): 11 min on 32 vCPUs (Intel Xeon).", "r²SCAN+rVV10 single point with electric field gradients (24 atoms, 147 k-points, spin-polarised, 800 eV cutoff): 14 min on 16 vCPUs (Intel Xeon).", "Together these used 9.8 vCPU-hours."]}}